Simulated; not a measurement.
{"formula": "YF3", "space_group": "Pnma", "property": "elastic stiffness", "method": {"name": "r²SCAN, from the stresses under strains of about 1% with the atoms relaxed, at 0 K", "program": "dft", "known_error": "In our tests of r²SCAN on semiconductors and insulators without moments, the bulk modulus was typically 6% from the measured one (167 crystals), and the shear modulus 4%, mostly too high (57)."}, "notes": ["The constants are the independent ones, in Voigt's notation, with x along a and y in the plane of a and b.", "The first three moduli are a polycrystal's, as Hill's means of Reuss's and Voigt's bounds, and they give the sound speeds and the Debye temperature. The hydrostatic bulk modulus is a single crystal's, in the limit of zero pressure. The minimum conductivity is Cahill's estimate of what vibrations alone would carry in the same solid fully disordered, at high temperature, and isn't the crystal's.", "An elastically stable crystal can still have unstable vibrations.", "The remaining notes are on the crystal's structure and ground state.", "The gap of a halide in r²SCAN is typically 25 to 35% too narrow, by our tests."], "values": {"bulk_modulus_GPa": 123, "shear_modulus_GPa": 55.5, "young_modulus_GPa": 145, "poisson_ratio": 0.3, "elastically_stable": true, "elastic_constants_GPa": {"C11": 221, "C12": 98.3, "C13": 122, "C22": 240, "C23": 60.8, "C33": 141, "C44": 61.4, "C55": 68.2, "C66": 62.1}, "density_g_per_cm3": 5.06, "hydrostatic_bulk_modulus_GPa": 116, "bulk_modulus_bounds_GPa": [116, 129], "shear_modulus_bounds_GPa": [51.2, 59.7], "universal_anisotropy_index": 0.94, "bulk_over_shear_modulus": 2.21, "young_moduli_along_x_y_z_GPa": [106, 195, 73.8], "linear_compressibilities_along_x_y_z_per_TPa": [0.14, 2.63, 5.83], "longitudinal_sound_speed_km_per_s": 6.23, "transverse_sound_speed_km_per_s": 3.31, "mean_sound_speed_km_per_s": 3.7, "debye_temperature_K": 482, "minimum_lattice_thermal_conductivity_W_per_m_K": 1.4}, "measured": ["Measured: density 5.07 g/cm³.", "Measured: density 5.069 g/cm³."], "structure": {"cell": {"a": 6.376, "b": 6.863, "c": 4.377}, "sites": [["Y", "4c", 0.1311, 0.25, 0.062], ["F", "4c", 0.4774, 0.25, 0.9118], ["F", "8d", 0.1653, 0.5632, 0.8796]], "relaxed_in": "r²SCAN", "starting_structure": "a measured one from the Crystallography Open Database"}, "ground_state": {"method": "r²SCAN", "program": "dft", "energy_above_hull_meV_per_atom": 0, "magnetic_order": "none"}, "run_times": {"this_property": ["r²SCAN relaxation in a fixed cell for the elastic constants, 7 runs (16 atoms, 90 k-points): from 5 s (1 step) to 27 s (5 steps) on 16 vCPUs (AMD EPYC), summing to 2.0 min."]}}